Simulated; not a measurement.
{"formula": "BiCuOSe", "space_group": "P4/nmm", "property": "point defect", "of": {"defect": "O vacancy"}, "method": {"name": "DD-RSH-CAM supercell at one k-point, with the atoms held where r²SCAN left them after a search in PBEsol, and corrected for its size", "program": "VASP 6.6.1, with our DFT code for the band gap and the permittivities, and pydefect 0.10.1 for the correction", "known_error": "Seven anion vacancies' levels were 0.2 eV from measured ones on average."}, "notes": ["Charges from +2 to 0 were calculated, in a supercell of 64 atoms whose images lie 11.1 Å apart. There, at one mean-value k-point, away from Γ, VASP relaxed five defect structures with PBEsol, and then, with r²SCAN, the best at each charge that the defect held. A relaxation stops, often at its first step in the second functional, once it is predicted to gain under 4 meV more in the first or 8 meV in the second, and that gain is counted. One that runs out of steps may have up to 50 meV left. The size correction (after Kumagai and Oba) uses a static permittivity of 40 to 136 by axis.", "The remaining notes are on the crystal's structure and ground state.", "The ground state's two gaps alone don't show whether spin–orbit coupling has inverted the bands.", "r²SCAN puts Cu's and Ag's filled d levels too high, so such a compound's gap is typically 0.6 to 1.1 eV too narrow, and can close.", "With spin–orbit coupling a gap in r²SCAN is usually too narrow, unless the bands are inverted, so it needn't be nearer the real one than the gap without."], "caution": "Some of these results are doubtful; see the notes after them.", "values": {"host_band_gap_eV": 1.26, "stable_charges": [0], "further_charges_may_be_stable": true, "transition_levels": []}, "structure": {"origin_choice": 2, "cell": {"a": 3.916, "c": 9.035}, "sites": [["Bi", "2c", 0.25, 0.25, 0.3612], ["Cu", "2a", 0.75, 0.25, 0], ["O", "2b", 0.75, 0.25, 0.5], ["Se", "2c", 0.25, 0.25, 0.8276]], "relaxed_in": "r²SCAN", "starting_structure": "a calculated one from the Materials Project"}, "ground_state": {"method": "r²SCAN", "program": "our DFT code", "energy_above_hull_meV_per_atom": 0, "magnetic_order": "none"}, "notes_on_the_results": {"notes": ["VASP then ran DD-RSH-CAM on one of the defect's structures and on the perfect cell, with the atoms held. Those are the states that were stable in r²SCAN or might become so, and the hybrid hasn't tested any other charge. The valence-band top is the perfect cell's highest level, moved by r²SCAN's step from its k-point to the true top, and the gap of 1.3 eV is DD-RSH-CAM's by our DFT code. These values leave out spin–orbit coupling, which narrows the ground state's gap by 0.35 eV. DD-RSH-CAM's share of exact exchange falls from 100% at short range to 8% at long range, which is the inverse of the crystal's electronic permittivity, and is half way between at 0.4 Å. In our tests DD-RSH-CAM gives Cu₂O its measured gap, but makes those of CuCl, CuBr and CuI 0.5 to 0.8 eV too wide.", "The defect is neutral at every Fermi level, with no level found in the gap. No positive state was found to be stable in the gap. No negative state was found to be stable in the gap.", "Counting from the valence-band top, the study from r²SCAN's energies, in HSE06's gap of 1.1 eV, has no level in the gap.", "At a charge of 0, its 4 nearest Bi (at first 2.33 Å away) move about 0.05 Å inwards, and its 4 nearest O (at first 2.77 Å away) move about 0.05 Å outwards.", "No run was made at a negative charge, since the search stops where PBEsol shows no level of the defect's own for more electrons, so such a state isn't ruled out."]}, "run_times": {"this_property": ["Our DFT code, r²SCAN DFPT permittivity and Born charges with their ground state (8 atoms, 256 k-points, 1,014-point k-mesh for the density and further k-points of its own for the field's response): 49 s on 16 vCPUs (AMD EPYC).", "Our DFT code, RPA@r²SCAN dielectric matrix at one q-point with its ground state (8 atoms, 4 k-points, 1,244 empty bands, 150 eV screening cutoff): 21 s on 16 vCPUs (Intel Xeon).", "Our DFT code, DD-RSH-CAM single point (8 atoms, 147 k-points): 63 s on 16 vCPUs (Intel Xeon).", "Our DFT code, DD-RSH-CAM's screened stand-in single point with band energies (8 atoms, 147 k-points, bands at 6 k-points): 3.0 min on 16 vCPUs (Intel Xeon).", "Our DFT code, r²SCAN single point (8 atoms, 64 k-points): 7 s on 4 vCPUs (Intel Xeon).", "Our DFT code, r²SCAN single point (8 atoms, 256 k-points): 6 s on 4 vCPUs (Intel Xeon).", "Our DFT code, HSE06 single point with band energies (8 atoms, 147 k-points, bands at 6 k-points): 1.7 min on 16 vCPUs (Intel Xeon).", "Our DFT code, r²SCAN single point with band energies (8 atoms, 128 k-points, bands at 4 k-points): 8 s on 4 vCPUs (Intel Xeon).", "Our DFT code, r²SCAN DFPT Γ-point phonons, permittivity and Born charges with their ground state (8 atoms, 256 k-points, 1,014-point k-mesh for the density and further k-points of its own for the field's response): 2.1 min on 4 vCPUs (AMD EPYC 9R45).", "Our DFT code, r²SCAN DFPT Γ-point phonons with their ground state (8 atoms, 1,152 k-points): 6 s on one H100 GPU.", "pydefect, finite-size charge corrections, 3 runs: 2 to 4 s each on 4 vCPUs (AMD EPYC), summing to 9 s.", "Its runs, timed or not, include those on the perfect crystal, and the semilocal search for the defect's structures."]}}